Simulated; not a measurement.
{"formula": "Fe5CoGe6", "space_group": "P2/m", "property": "magnetic ground state among collinear orders", "method": {"name": "r²SCAN", "program": "dft", "known_error": "On metals of V to Ni other than oxides and halides in our tests, it told rightly whether a magnet has a net moment or is an antiferromagnet in 82 of 96, made strong magnets' net moments 14% too large on average, and gave moments to 13 of 22 that have no magnetic order. Its competing phases and elements may have used one too. Put on one zero, their energies agreed within 0.13 meV per atom in nine of ten, but about one magnetic run in fifty ended in another state."}, "notes": ["The moments are spins alone, and a site's is that within a sphere whose radius is about 0.4 of its atom's shortest bond.", "A label such as Fe1 counts that element's sites, in the structure's order.", "r²SCAN puts the magnetic metals Cr, Fe and Co too low in energy beside many of their compounds, so one that has been made can seem unstable, most of all where that element is among its competing phases.", "r²SCAN can give a metal moments that are too large, or that the real one lacks, and can choose the wrong order."], "caution": "Some of these results are doubtful; see the notes after them.", "structure": {"cell": {"a": 5.025, "b": 4.044, "c": 8.543, "beta": 90.81}, "sites": [["Fe", "1a", 0, 0, 0], ["Fe", "1c", 0, 0, 0.5], ["Fe", "1d", 0.5, 0, 0], ["Fe", "2m", 0.2358, 0, 0.7513], ["Co", "1g", 0.5, 0, 0.5], ["Ge", "2m", 0.2597, 0, 0.2565], ["Ge", "2n", 0.2494, 0.5, 0.9143], ["Ge", "2n", 0.2529, 0.5, 0.5795]], "relaxed_in": "r²SCAN", "starting_structure": "a calculated one, made by putting other elements into a structure from the Materials Project or the Crystallography Open Database and relaxing it with the learned potential PET-OMat"}, "values": {"magnetic_order": "antiferromagnetic", "kind_of_order_is_decided_in_this_method": true, "net_moment_μB_per_formula_unit": 0.0, "site_moments_μB": {"Fe1": [2.39, -2.39], "Fe2": [2.09, -2.09], "Fe3": [2.37, -2.37], "Fe4": [2.25, -2.25], "Co": [0.96, -0.96], "Ge1": [0.1, -0.1]}, "list_of_orders": [{"order": "the ground state's order (spins opposed in none of the Fe2–Fe4 pairs at 2.44 Å, none of the Fe1–Fe4 pairs at 2.45 Å, none of the Fe3–Fe4 pairs at 2.49 Å, all of the Co–Fe2 pairs at 2.51 Å and all of the Fe1–Fe1 pairs at 4.04 Å)", "energy_meV_per_magnetic_atom": -44}, {"order": "parallel spins (1.2 μB on Co)", "energy_meV_per_magnetic_atom": 0}, {"order": "parallel spins on Fe1, Fe2, Fe3 and Fe4 with Co opposed (0.7 μB on Co)", "energy_meV_per_magnetic_atom": 1.0}, {"order": "spins opposed in all of the Fe2–Fe4 pairs at 2.44 Å, none of the Fe1–Fe4 pairs at 2.45 Å, all of the Fe3–Fe4 pairs at 2.49 Å, none of the Co–Fe2 pairs at 2.51 Å and all of the Fe1–Fe1 pairs at 4.04 Å", "energy_meV_per_magnetic_atom": 100}]}, "ground_state": {"method": "r²SCAN", "program": "dft", "energy_above_hull_meV_per_atom": 77}, "notes_on_the_results": {"notes": ["By their coarse meshes of k-points, the list's energies can be several meV off.", "Spins are parallel out to 2.49 Å, and opposed in all of the Co–Fe2 pairs at 2.51 Å and in none of the Fe1–Fe3 pairs at 2.51 Å.", "This is the lowest state found from 57 collinear starts. The list's distances and energies, per Fe or Co atom, are from rougher runs with fewer k-points, on one structure close to the final one. With the two compared states relaxed and with the full k-points, this state lies 29 meV per Fe or Co atom below parallel spins. The list leaves out further states, from +112 up."]}}